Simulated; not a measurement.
{"formula": "C11H8CdClN3S", "space_group": "P-1", "property": "band gap under pressure", "method": {"name": "r²SCAN+rVV10, from cells of slightly less and more volume with the shape and atoms relaxed, at 0 K", "program": "dft", "known_error": "In our tests of r²SCAN on nine mostly stiff crystals without moments, the gap's dE/d ln V was on average 1.0 eV from the measured one and its dE/dP 7 meV per GPa, though a soft crystal's error per GPa can be many times that."}, "notes": ["Its molecules, chains or layers are only weakly bound to one another, so the modulus, and any slope per GPa, is rough.", "The remaining notes are on the crystal's structure and ground state.", "The gap in r²SCAN+rVV10 is typically 20 to 30% too narrow, by our tests."], "caution": "Some of these results are doubtful; see the notes after them.", "structure": {"cell": {"a": 7.56, "b": 9.268, "c": 9.466, "alpha": 104.42, "beta": 105.48, "gamma": 105.06}, "sites": [["Cd", "2i", 0.0216, 0.2917, 0.4163], ["C", "2i", 0.0567, 0.3059, 0.0907], ["C", "2i", 0.1064, 0.8455, 0.9543], ["C", "2i", 0.1085, 0.3643, 0.9798], ["C", "2i", 0.2123, 0.9397, 0.1101], ["C", "2i", 0.2211, 0.0188, 0.4836], ["C", "2i", 0.2723, 0.4999, 0.0287], ["C", "2i", 0.2767, 0.0348, 0.8735], ["C", "2i", 0.3171, 0.5117, 0.2903], ["C", "2i", 0.352, 0.0869, 0.1461], ["C", "2i", 0.3807, 0.5747, 0.1866], ["C", "2i", 0.3835, 0.1365, 0.0255], ["N", "2i", 0.1425, 0.8931, 0.8386], ["N", "2i", 0.1598, 0.3815, 0.244], ["N", "2i", 0.2056, 0.1425, 0.4882], ["H", "2i", 0.0242, 0.3061, 0.8563], ["H", "2i", 0.1859, 0.8996, 0.2028], ["H", "2i", 0.2991, 0.0661, 0.775], ["H", "2i", 0.3116, 0.5435, 0.9411], ["H", "2i", 0.3944, 0.5672, 0.4153], ["H", "2i", 0.4349, 0.1618, 0.2666], ["H", "2i", 0.4903, 0.2512, 0.0497], ["H", "2i", 0.5121, 0.6789, 0.2316], ["S", "2i", 0.2512, 0.8492, 0.477], ["Cl", "2i", 0.2278, 0.547, 0.6512]], "relaxed_in": "r²SCAN+rVV10", "starting_structure": "a measured one from the Crystallography Open Database"}, "values": {"gap_slope_with_pressure_meV_per_GPa": 16.4, "gap_slope_with_log_volume_eV": -0.24, "least_direct_gap_slope_with_log_volume_eV": 0.31, "hydrostatic_bulk_modulus_GPa": 14.3}, "ground_state": {"method": "r²SCAN+rVV10", "program": "dft", "energy_above_hull_meV_per_atom": 235, "band_gap_eV": 2.76, "magnetic_order": "none"}, "notes_on_the_results": {"notes": ["With 2% less and more volume (steps of 0.02 in ln V), and the shape and atoms relaxed, the pressure changes by +0.32 and −0.26 GPa, which is a bulk modulus of 14.3 GPa. Each 1% of volume changes a by 0.81%, b by 0.06% and c by 0.23%, and the angles too.", "The r²SCAN+rVV10 gap changes by +5 meV when squeezed and by −5 meV when stretched, so dE/d ln V is −0.24 eV and dE/dP is 16.4 meV per GPa.", "The least direct gap changes by −7 meV when squeezed and by +5 meV when stretched, so its dE/d ln V is 0.31 eV and its dE/dP is −21.4 meV per GPa.", "A slope of under 1 eV in the volume is within the method's error, so even its sign is unsure.", "The remaining notes are on the crystal's structure and ground state.", "Its volume ends 5% smaller than in the measured structure from which it began. The calculation leaves out thermal and zero-point expansion."]}, "run_times": {"this_property": ["r²SCAN+rVV10 relaxation in a fixed cell, 9 runs (50 atoms, 80 k-points): from 25 s (1 step) to 2.1 min (9 steps) on 16 vCPUs (AMD EPYC), summing to 13 min.", "r²SCAN+rVV10 single point with band energies, 3 runs (50 atoms, 18 k-points, bands at 66 k-points): 23 s each on 16 vCPUs (AMD EPYC), summing to 69 s.", "Together these used 3.8 vCPU-hours."]}}